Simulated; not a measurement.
{"step": "CHNC(CH3)NC* → CH3C(N)NC* + CH*", "face": "Ir(111)", "about": "Part of a network of reactions for the thermal atomic layer deposition of Ir on itself. The slab was cut from the crystal at rev-vdW-DF2's lattice (a = 3.859 Å), and is 11.1 Å thick, with its lowest 67% of atoms held. In rev-vdW-DF2's tests of this slab with Cl, CO and an adatom, a finer k-mesh than the energies' moved an energy of adsorption by up to 0.02 eV (1.0%), a wider cell (where the site was the same) by 0.05 eV (2.3%), and more held layers by 0.06 eV (2.9%), where the percentages are of those energies' mean size.", "method": "Plane-wave PAW DFT in our DFT code. rev-vdW-DF2 made the structures and vibrations, from starts that learned potentials proposed, and r²SCAN+rVV10, optB88-vdW and RPBE are single points on those structures. optB88-vdW is close kin to rev-vdW-DF2, so their agreement shows little, and RPBE has no dispersion, so it binds large fragments too weakly. A star marks what is adsorbed. Each fragment is alone in its cell on a clean face, where a film that grows is crowded and rough. Energies are electronic, with no zero-point energy unless they say so. The slab is Ir96, with its lowest 64 atoms held, in a cell of 1.03 nm² by 30 Å, with a dipole correction. Its k-mesh is 2×2 shifted for structures and 3×3 shifted for energies, which are extrapolated from a Gaussian smearing of 0.2 eV. Each energy had a search for lower electronic states. rev-vdW-DF2's also tested for a magnet, and the other methods have spin only where it found one. Wavenumbers are with the slab held still, so by the reduced mass the stretch of a bond to one of its atoms is too low, by up to about half where that atom is much the lighter. Reactants and products are each at their lowest found, and apart, from runs that aren't among those timed here. Atoms count as bonded within 1.22 times the sum of their covalent radii plus 0.1 Å, and hollows of different stacking aren't told apart.", "search": "The learned potential PET-MAD began 18 scans and 40 guesses with the bonds half made, and refined the lowest, which it also tried at 24 other places. Another learned potential climbed from 32 copies of the lowest tops. DFT tried 4 of the lowest paths, and a lower one may exist. Moves between sites and conformers are taken to be faster than the step. One calculator jumped between all these structures, which is the likely cause of any warning on its trajectory's energy.", "known_errors": ["Against 15 barriers of small molecules on Ru, Rh, Ir and NiAl, derived from measurements (three are those of functionals that match molecular beams, one of them RPBE), the mean absolute error was 0.41 eV (46% of the mean size) in rev-vdW-DF2, 0.50 (55%) in r²SCAN+rVV10, 0.35 (39%) in optB88-vdW and 0.16 (18%) in RPBE. On average rev-vdW-DF2 put the 7 from the gas 0.56 eV (77%) too low, the 5 splittings on the surface 0.29 eV (31%) too low and the 3 recombinations 0.28 eV (22%) too high. In rev-vdW-DF2, 29 differences between them of over 0.2 eV (0.87 on average) were 58% off, and 86% had the right sign. So rev-vdW-DF2 missed our pass mark (0.2 eV and 25%, with differences under 50% off and 85% right in sign). RPBE met it. Trends between faces are barely tested. No measured case had a halogen, a precursor or a large ligand, or was on Mo or a silicide.", "A random 162 steps were searched again on PET-MAD alone, about three times as hard and from another seed. In rev-vdW-DF2 its top was over 0.1 eV lower (about 14% of a typical barrier) in 24, and that much higher in 11. Only 10 of the lower ones were converged saddles that lead to the products, and those were at most 0.5 eV lower.", "As a test of the program alone, VASP made r²SCAN+rVV10 single points on the same structures for 1099 steps of smaller fragments without spin. Its barriers differed from our DFT code's by a mean 0.004 eV (0.6% of their mean size), and by at most 0.03."], "outcome": "The top is a saddle that was converged on DFT's forces, with a negative curvature along its mode. DFT relaxations from its two sides gave the structures before and after it. Those could stop at 0.05 eV/Å, so either may be a shelf and no true minimum.", "top_above_the_reactants_eV": {"rev-vdW-DF2": 1.51, "r²SCAN+rVV10": 1.55, "optB88-vdW": 1.5, "RPBE": 1.45, "range": "0.10 eV, 7% of their mean size (0.05 eV without RPBE)"}, "reaction_energy_eV": {"rev-vdW-DF2": 0.06, "r²SCAN+rVV10": -0.02, "optB88-vdW": 0.11, "RPBE": 0.17, "range": "0.19 eV, of values near zero (0.13 eV without RPBE)", "signs": "too near zero to tell"}, "rates": {"about": "By transition-state theory, at kT/h over the highest in free energy of the top and the two sides, with no tunnelling, diffusion or count of equivalent paths. Where two fragments meet, a constant is per site, and is to be multiplied by both coverages. The adsorbate's atoms vibrate harmonically on a rigid slab, with imaginary modes and those under 50 cm⁻¹ raised to that, which understates the entropy of what is loosely bound.", "°C": [200, 300, 400], "forward": {"rev-vdW-DF2_zero_point_change_to_the_top_eV": -0.09, "rev-vdW-DF2_prefactor_over_the_top_at_300_°C_per_s": "1.9e+13", "log10_rate_constant_per_s": {"rev-vdW-DF2": [-2.0, 0.8, 2.7], "r²SCAN+rVV10": [-2.4, 0.4, 2.4], "optB88-vdW": [-1.8, 0.9, 2.8], "RPBE": [-1.3, 1.3, 3.1], "range": [1.1, 0.9, 0.7], "range_without_RPBE": [0.6, 0.5, 0.4]}}, "backward": {"rev-vdW-DF2_zero_point_change_to_the_top_eV": -0.01, "rev-vdW-DF2_prefactor_over_the_top_at_300_°C_per_s": "1.7e+13", "log10_rate_constant_per_s": {"rev-vdW-DF2": [-2.1, 0.6, 2.5], "r²SCAN+rVV10": [-3.4, -0.4, 1.6], "optB88-vdW": [-1.5, 1.1, 2.9], "RPBE": [-0.4, 2.0, 3.7], "range": [3.0, 2.4, 2.1], "range_without_RPBE": [1.9, 1.5, 1.3]}}}, "in_rev-vdW-DF2": {"apart": {"CHNC(CH3)NC*": "C to 3 Ir; N to 1 Ir; C to 2 Ir", "CH*": "C to 3 Ir", "CH3C(N)NC*": "C to 3 Ir; N to 3 Ir"}, "along_the_path": {"before": {"eV_against_the_top_on_the_structures_mesh": -1.46, "parting_N8–C9_Å": 1.38, "bonded": "C to 3 Ir; N to 1 Ir; C to 2 Ir"}, "top": {"eV_against_the_top_on_the_structures_mesh": 0.0, "parting_N8–C9_Å": 2.1, "bonded": "C to 3 Ir; N to 1 Ir; C to 2 Ir"}, "after": {"eV_against_the_top_on_the_structures_mesh": -0.69, "parting_N8–C9_Å": 2.88, "bonded": "C to 3 Ir (×2); N to 1 Ir"}}, "at_the_top": {"bonds_to_the_slab_Å": {"C1–Ir(s)": [2.03, 2.03, 2.13], "N8–Ir(s)": [1.98], "C9–Ir(s)": [1.98, 1.98]}, "own_bonds_Å": {"C1–N2": 1.31, "N2–C3": 1.36, "C3–C4": 1.49, "C3–N8": 1.32}, "bader_charge_e": -0.79, "bader_charges_e": {"C1": 0.25, "N2": -1.09, "C3": 0.98, "C4": 0.04, "N8": -0.93, "C9": -0.25}, "work_function_eV": {"clean": 5.75, "with_it": 5.06}, "d_band_centre_of_the_bonded_atoms_when_clean_eV": -2.13, "largest_move_of_a_slab_atom_Å": 0.18, "wavenumbers_cm-1": "435i 57 86 132 216 227 262 344 424 458 462 561 618 638 691 765 796 907 979 1007 1218 1311 1359 1395 1420 1448 2959 3016 3056 3064", "structure_Å": "C1 0.00 0.00 1.37; N2 -0.15 -0.09 2.66; C3 -1.29 -0.75 3.02; C4 -1.62 -0.94 4.46; H5 -0.80 -1.48 4.96; H6 -1.73 0.03 4.96; H7 -2.55 -1.51 4.58; N8 -2.08 -1.20 2.06; C9 -3.82 -2.21 1.46; H10 -4.17 -2.41 2.48; Ir(s) -1.54 -0.88 0.18; Ir(s) 1.27 -0.89 0.07; Ir(s) -0.15 1.55 0.07; Ir(s) -4.28 -0.85 0.09; Ir(s) -2.87 -3.27 0.09"}}, "run_times": ["a search for a fragment's poses with the learned potential PET-MAD (106 atoms): 695 s on 16 vCPUs (AMD EPYC).", "a search for a step's saddles with the learned potential PET-MAD (106 atoms): 1,370 s on 16 vCPUs (Intel Xeon).", "rev-vdW-DF2 search for a saddle and its ends in our DFT code, with the learned potential PET-MAD choosing the steps, 2 runs (106 atoms): 659 to 2,156 s each on 16 vCPUs (AMD EPYC, Intel Xeon).", "rev-vdW-DF2 relaxation of a slab in our DFT code (96 atoms): 58 s on 16 vCPUs (AMD EPYC).", "rev-vdW-DF2 single point on a slab in our DFT code, with a search for lower electronic states, 3 runs (96 to 106 atoms): 37 to 524 s each on 16 vCPUs (AMD EPYC).", "r²SCAN+rVV10 single point on a slab in our DFT code, with a search for lower electronic states, 2 runs (96 to 106 atoms): 276 to 306 s each on 16 vCPUs (AMD EPYC).", "optB88-vdW single point on a slab in our DFT code, with a search for lower electronic states, 2 runs (96 to 106 atoms): 70 to 155 s each on 16 vCPUs (AMD EPYC, Intel Xeon).", "RPBE single point on a slab in our DFT code, with a search for lower electronic states, 2 runs (96 to 106 atoms): 52 to 80 s each on 16 vCPUs (AMD EPYC).", "searches for saddles and their ends with a learned potential, and not DFT (106 atoms): 21 s on one shared H100.", "rev-vdW-DF2 force constants of an adsorbate by finite differences in our DFT code, 2 runs (106 atoms): 738 to 818 s each on 16 vCPUs (AMD EPYC)."]}